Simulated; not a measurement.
{"formula": "Y2H4Se", "space_group": "R-3m", "property": "electric field gradients and quadrupole couplings", "method": {"name": "r²SCAN", "program": "dft", "known_error": "In our tests on 74 crystals, 83 quadrupole couplings of various elements lay typically 10% from the measured ones, and within 25% four times in five, though small ones can be far off."}, "notes": ["The gradients are for atoms at rest. Vzz is the tensor's principal value of largest size. A coupling is the size of eQVzz/h, for the isotope's tabulated quadrupole moment Q (Stone, IAEA, INDC(NDS)-0833, 2021). A site's number counts its element's sites in the structure's order.", "Our tests had no ²H.", "The remaining notes are on the crystal's structure and ground state.", "The gap in r²SCAN is typically 20 to 30% too narrow, by our tests."], "values": {"sites": {"Y": {"Vzz_1e21_V_per_m2": 3.13, "asymmetry": 0.0}, "H1": {"Vzz_1e21_V_per_m2": 0.197, "asymmetry": 0.0, "Vzz_axis": "along c (towards a neighbouring Y)", "isotope": "2H", "quadrupole_coupling_size_MHz": 0.014, "highest_NQR_line_MHz": 0.01}, "H2": {"Vzz_1e21_V_per_m2": -0.51, "asymmetry": 0.0, "Vzz_axis": "along c", "isotope": "2H", "quadrupole_coupling_size_MHz": 0.036, "highest_NQR_line_MHz": 0.027}, "Se": {"Vzz_1e21_V_per_m2": 4.85, "asymmetry": 0.0}}}, "structure": {"cell": {"a": 3.765, "c": 21.513}, "sites": [["Y", "6c", 0, 0, 0.2411], ["H", "6c", 0, 0, 0.1377], ["H", "6c", 0, 0, 0.4337], ["Se", "3a", 0, 0, 0]], "relaxed_in": "r²SCAN", "starting_structure": "a calculated one from the Alexandria database"}, "ground_state": {"method": "r²SCAN", "program": "dft", "energy_above_hull_meV_per_atom": 0, "magnetic_order": "none"}, "run_times": {"this_property": ["r²SCAN single point with electric field gradients (7 atoms, 500 k-points): 9 s on 4 vCPUs (Intel Xeon)."]}}